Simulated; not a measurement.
{"formula": "Sr2Ir3ZnGa4", "space_group": "P-4m2", "property": "orbital make-up of the electronic states", "method": {"name": "r²SCAN, with Löwdin's projections of the states", "program": "our DFT code", "known_error": "In our tests on 61 crystals, our DFT code and VASP agreed within 0.05 eV on a centre and 1 point on a share nine times in ten, but another choice of orbitals often changes a share by 10 to 60% of itself, and typically moves a centre by 0.1 eV, or by 0.3 for an early metal's d and 0.7 for a metal's p."}, "notes": ["Our DFT code projects the states on free atoms' orbitals, made orthogonal by Löwdin's method, and our own script averages over energy, so counts and shares are approximate.", "A shell's centre is the mean energy of the middle 80% of its filled states, over all its element's atoms, and its marks are the means around their 10% and 90% points. Its count includes its share of the bonds, so a formally empty shell has one too.", "In our tests against measurement (in arXiv:1505.05245 and arXiv:2007.11150), r²SCAN put the d states of Zn and Cd 1.6 to 3.2 eV too high.", "Energies are from the Fermi level, and states are counted down to −12 eV, or −17 for Zn 3d, Ga 4s and Ga 4p. A shell may have gaps between its marks, so its centre is a mean and needn't be a level. Weight in a distant band can pull a mark far out, and the centre too.", "Densities of states are of both spins, and are converged to about 5%, except beside narrow peaks and in dips. Those at the Fermi level are averaged over about 0.1 eV, so beside a steep edge they take in its tail.", "The rest of the states lies in shells that aren't named, such as most elements' outer s, or in no orbital, as between the atoms. Most metals' empty p shells aren't projected on, so their neighbours' counts and shares take in part of that weight.", "The empty d shell of Sr is projected on for the shares, and not for the counts.", "The d shell of Sr is wide enough to take in part of the neighbours' states, so its weight at the Fermi level can be too high.", "These states are calculated without spin–orbit coupling, which would split Ir 5d."], "values": {"filled_shells": {"Ir 5d": {"electrons_per_atom": 8.3, "centre_eV": -2.45, "lower_mark_eV": -4.3, "upper_mark_eV": -1.2}, "Zn 3d": {"electrons_per_atom": 9.9, "centre_eV": -7.71, "lower_mark_eV": -8.1, "upper_mark_eV": -7.2}, "Ga 4s": {"electrons_per_atom": 1.3, "centre_eV": -6.86, "lower_mark_eV": -8.9, "upper_mark_eV": -2.5}, "Ga 4p": {"electrons_per_atom": 2.4, "centre_eV": -3.2, "lower_mark_eV": -6.5, "upper_mark_eV": -0.6}}, "states_at_the_fermi_level_per_eV_per_atom": 0.45, "mean_states_per_eV_per_atom_in_ranges_from_the_fermi_level": {"−1.5 to 0 eV": 0.46, "−0.3 to 0 eV": 0.46, "0 to 0.3 eV": 0.47, "0 to 1.5 eV": 0.48}, "shares_at_the_fermi_level_percent": {"Ir 5d": 35, "Ga 4p": 33, "Sr 4d": 14, "Ga 4s": 6, "the rest": 10}, "states_at_the_fermi_level_per_eV_per_atom_of_its_element": {"Sr 4d": 0.33, "Ir 5d": 0.53, "Zn 3d": 0.014, "Ga 4s": 0.072, "Ga 4p": 0.38}}, "structure": {"cell": {"a": 4.275, "c": 10.518}, "sites": [["Sr", "2g", 0, 0.5, 0.2524], ["Ir", "1a", 0, 0, 0], ["Ir", "2g", 0, 0.5, 0.6282], ["Zn", "1b", 0.5, 0.5, 0], ["Ga", "1c", 0.5, 0.5, 0.5], ["Ga", "1d", 0, 0, 0.5], ["Ga", "2g", 0, 0.5, 0.8687]], "relaxed_in": "r²SCAN", "starting_structure": "a calculated one from the Alexandria database"}, "ground_state": {"method": "r²SCAN", "program": "our DFT code", "energy_above_hull_meV_per_atom": 67, "magnetic_order": "none"}, "notes_on_the_results": {"notes": ["Within 1.5 eV of the Fermi level the density of states, per eV and atom and averaged over about 0.1 eV, is highest (0.61) at −1.35 eV. Within 1.5 eV of the Fermi level it is lowest (0.32) at −0.95 eV."]}, "run_times": {"this_property": ["Our DFT code, r²SCAN single point with density of states, 2 runs (10 atoms, 256 k-points, 1,575-point k-mesh for the density of states): 36 to 40 s each on 16 vCPUs (AMD EPYC).", "Of these, the runs added for the analysis of the shells (methods run: r²SCAN) used 9.6 vCPU-minutes.", "Of these, the runs added for the analysis of the Fermi level (methods run: r²SCAN) used 11 vCPU-minutes.", "A calculation may also rest on runs that weren't added for it."]}}